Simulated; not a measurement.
{"material": "amorphous AlNbO₄ on monolayer WSe₂", "family": "amorphous insulators on monolayer channels", "design": {"channel": "WSe2", "host": "Nb", "guest": "Al", "share": 0.5, "nitrogen": 0}, "what": "one periodic stack of amorphous AlNbO₄ and monolayer WSe₂, with two interfaces", "formula": "Al21Nb21W12H8O88Se24", "method": "A stack is periodic, with one perfect trigonal prismatic sheet of 12 formula units between the two faces of a film of the insulator. The film was melted and quenched alone by the learned potential PET-MAD, with every mass set to 25 u, and four hydrogens on each face, which extra anions balance (two H₂O in an oxide). Restraints kept it within 21 Å, the anions apart, and each hydrogen on an anion near its face. That potential, with D3's dispersion, laid the sheet on the film and set the stack's height. Then r²SCAN+rVV10 relaxed its atoms for up to about eight steps at Γ, and r²SCAN at one other k-point lined up the sheet and the film's middle by the potentials at their atoms. The insulator's edges are medians over 6 cells of the glass alone, which PET-MAD quenched and r²SCAN relaxed. They are from PBE0 with 1/ε∞ of exact exchange, in one snapshot of PET-MAD's zero-point and 300 K vibrations. The sheet is cut from the 2H crystal, as r²SCAN+rVV10 relaxes that. Its edges are the free sheet's in HSE06, each moved as spin–orbit coupling moves r²SCAN's. The code is our DFT code, but for the crystal, the spin–orbit shifts and the glass's ε∞, which are VASP's.", "check_against_measurements": {"summary": "This method failed its check, against 20 barriers for holes by photoemission on MoS₂ and WS₂ of one or more layers. A change of insulator was 1.31 eV off (root mean square), where 0.5 was allowed and predicting no change gives 1.28. The values were 1.0 eV off, and the worst, one each of TiO₂ and ZnO, 2.5 eV. Three changes of channel on silica were 0.95 eV off, against 0.57. Six conduction edges by internal photoemission were from 0.4 eV too low to 1.4 eV too high. These figures are from before hydrogen was tethered to the anions in the melt. The channel's gap, which the barrier for electrons subtracts, is unchecked, as are the density, the permittivity and the bonds.", "properties": {}}, "caveats": ["The barriers rest on the dipoles of the film's faces, which the potential and the assumed amount of hydrogen set, and the standard errors leave that out. The potential feels no long-range field, and nothing keeps a film unpolarised. So a stack's barriers are for the film's middle, between faces whose own can differ by 2 eV. An insulator that is grown on a sheet may meet it quite differently, and its screening of the sheet's gap isn't included.", "A stack has a gap if r²SCAN gives it over 0.3 eV at its one k-point. The others are averaged in, and the mean is unsound if they are the majority.", "By our own rule, a cell is partly crystallised if its cations' strongest Bragg peak is over half a perfect crystal's. Glassy ones have 0.15 to 0.4 of it, and some lie between.", "The hybrid's gaps of these glasses can miss those of real films by about 2 eV either way. Silica's is 9.9 eV against a measured 8.9 (Afanas'ev and Stesmans, 2000).", "The quick quench leaves defects in some films, such as molecules of water, or silicon with under four anions."], "this_stack": {"electron_barrier_ev": 0.147, "hole_barrier_ev": 3.958, "r2scan_gap_at_one_k_point_ev": 1.163}, "mean_of_all_stacks": {"electron_barrier_ev": 0.143, "hole_barrier_ev": 3.961, "percent_with_a_gap": 93.75}, "partly_crystallised": false, "strongest_bragg_peak_of_the_cations": 0.183, "closest_pair_across_without_hydrogen": {"atoms": "Se–O", "angstrom": 3.33}, "hydrogens_on_no_anion": 0, "oxygens_with_two_or_more_hydrogens": 2, "quench_ps": 14.1, "structure_from_learned_potential": {"lattice_angstrom": [[11.424, 0.0, 0.0], [-5.712, 9.894, 0.0], [0.0, 0.0, 27.899]], "sites_fractional": [["W", 0.1738, 0.6748, 0.0554], ["Se", 0.8407, 0.3413, 0.9958], ["Se", 0.8404, 0.3418, 0.115], ["W", 0.3405, 0.0076, 0.0552], ["Se", 0.008, 0.6753, 0.9955], ["Se", 0.0076, 0.6754, 0.115], ["W", 0.1742, 0.1752, 0.0555], ["Se", 0.8412, 0.8423, 0.9955], ["Se", 0.8413, 0.8422, 0.1148], ["W", 0.3402, 0.5076, 0.0559], ["Se", 0.0081, 0.1752, 0.9956], ["Se", 0.0074, 0.175, 0.115], ["W", 0.5078, 0.8419, 0.0554], ["Se", 0.1743, 0.5079, 0.9959], ["Se", 0.1735, 0.5082, 0.1152], ["W", 0.5078, 0.3414, 0.0558], ["Se", 0.1745, 0.0092, 0.9955], ["Se", 0.1744, 0.0085, 0.1149], ["W", 0.675, 0.6755, 0.0553], ["Se", 0.3418, 0.3418, 0.9966], ["Se", 0.341, 0.3411, 0.1153], ["W", 0.8408, 0.0086, 0.0553], ["Se", 0.507, 0.6738, 0.9962], ["Se", 0.508, 0.6752, 0.115], ["W", 0.6741, 0.1748, 0.0555], ["Se", 0.3412, 0.8413, 0.9956], ["Se", 0.3408, 0.8415, 0.1149], ["W", 0.8415, 0.5087, 0.0553], ["Se", 0.5076, 0.1751, 0.9958], ["Se", 0.5067, 0.1739, 0.1148], ["W", 0.0078, 0.8418, 0.0552], ["Se", 0.6741, 0.5078, 0.9959], ["Se", 0.6747, 0.5089, 0.1147], ["W", 0.0071, 0.3415, 0.0555], ["Se", 0.6745, 0.0087, 0.9958], ["Se", 0.674, 0.0081, 0.1151], ["O", 0.5309, 0.9329, 0.3384], ["Al", 0.8435, 0.8205, 0.5571], ["Nb", 0.3032, 0.0652, 0.5372], ["O", 0.1749, 0.8711, 0.541], ["O", 0.6157, 0.5612, 0.5351], ["Al", 0.5246, 0.4629, 0.6882], ["Nb", 0.2743, 0.2429, 0.3473], ["O", 0.4698, 0.6573, 0.4911], ["O", 0.774, 0.4289, 0.3786], ["Al", 0.1234, 0.5484, 0.3761], ["Nb", 0.3345, 0.5819, 0.6704], ["Nb", 0.0467, 0.934, 0.6472], ["O", 0.9671, 0.3643, 0.5493], ["O", 0.7089, 0.7476, 0.5992], ["Nb", 0.6548, 0.4552, 0.799], ["O", 0.1917, 0.5232, 0.4339], ["O", 0.2025, 0.073, 0.7001], ["Al", 0.475, 0.2688, 0.4509], ["Nb", 0.82, 0.8195, 0.7853], ["Al", 0.8332, 0.3483, 0.5912], ["Al", 0.8034, 0.4938, 0.6641], ["O", 0.5245, 0.0609, 0.6557], ["O", 0.5584, 0.8738, 0.8971], ["O", 0.7801, 0.642, 0.8065], ["O", 0.4403, 0.3989, 0.4663], ["O", 0.5453, 0.6922, 0.82], ["Nb", 0.551, 0.6892, 0.5531], ["O", 0.0382, 0.6504, 0.3809], ["O", 0.7854, 0.9166, 0.8304], ["O", 0.1026, 0.2135, 0.7535], ["O", 0.9285, 0.3002, 0.6367], ["O", 0.6843, 0.571, 0.3487], ["O", 0.7085, 0.1649, 0.5779], ["O", 0.9414, 0.7985, 0.3673], ["O", 0.2736, 0.1482, 0.8016], ["Al", 0.9904, 0.1964, 0.6183], ["O", 0.707, 0.3391, 0.6344], ["O", 0.5255, 0.3378, 0.2067], ["O", 0.7601, 0.1726, 0.7614], ["O", 0.7471, 0.6666, 0.4403], ["O", 0.3303, 0.397, 0.6812], ["O", 0.3356, 0.5769, 0.7435], ["O", 0.5836, 0.9699, 0.8047], ["Al", 0.6118, 0.8529, 0.8419], ["Nb", 0.8314, 0.3481, 0.7657], ["O", 0.7301, 0.1199, 0.4835], ["O", 0.6124, 0.2926, 0.293], ["Nb", 0.0647, 0.4485, 0.4958], ["O", 0.7106, 0.8989, 0.408], ["O", 0.7806, 0.3995, 0.8235], ["O", 0.9937, 0.9299, 0.5853], ["Nb", 0.1241, 0.8782, 0.3864], ["O", 0.2354, 0.443, 0.5132], ["Al", 0.7495, 0.2597, 0.4479], ["Nb", 0.7008, 0.0243, 0.3664], ["O", 0.8259, 0.1092, 0.3176], ["O", 0.4397, 0.4072, 0.3276], ["Al", 0.1699, 0.2778, 0.536], ["Nb", 0.8532, 0.615, 0.3952], ["O", 0.9488, 0.1525, 0.3959], ["Nb", 0.1617, 0.3917, 0.7614], ["O", 0.2419, 0.0968, 0.6075], ["O", 0.5525, 0.7086, 0.3029], ["O", 0.0392, 0.1103, 0.6588], ["Al", 0.5361, 0.5871, 0.3419], ["O", 0.0007, 0.9275, 0.7694], ["Al", 0.0229, 0.4654, 0.6604], ["O", 0.1301, 0.2385, 0.318], ["O", 0.6525, 0.3438, 0.464], ["O", 0.1833, 0.5839, 0.6288], ["Al", 0.0445, 0.7386, 0.4985], ["O", 0.5212, 0.6204, 0.6748], ["Nb", 0.1623, 0.7204, 0.5926], ["Nb", 0.7405, 0.5256, 0.5042], ["O", 0.2163, 0.1615, 0.5172], ["O", 0.5302, 0.4844, 0.7532], ["O", 0.7147, 0.7882, 0.7337], ["O", 0.2685, 0.8997, 0.3477], ["Nb", 0.2516, 0.2182, 0.6532], ["O", 0.5126, 0.3755, 0.841], ["O", 0.6879, 0.1627, 0.3955], ["O", 0.6758, 0.3701, 0.7432], ["Al", 0.9841, 0.2426, 0.3384], ["O", 0.0218, 0.4048, 0.7878], ["O", 0.8934, 0.7127, 0.53], ["Nb", 0.7339, 0.0488, 0.5418], ["Al", 0.1483, 0.084, 0.7604], ["O", 0.5755, 0.8826, 0.5666], ["O", 0.7451, 0.8508, 0.513], ["O", 0.4622, 0.1535, 0.5721], ["O", 0.1393, 0.4426, 0.6967], ["O", 0.1022, 0.628, 0.5249], ["O", 0.2567, 0.2617, 0.8937], ["Al", 0.5402, 0.2104, 0.6295], ["Al", 0.7784, 0.8345, 0.4501], ["O", 0.1185, 0.811, 0.639], ["O", 0.8853, 0.8223, 0.6715], ["O", 0.3962, 0.7669, 0.6787], ["O", 0.8964, 0.0892, 0.5707], ["O", 0.4591, 0.2457, 0.388], ["O", 0.041, 0.2284, 0.4899], ["O", 0.3919, 0.1095, 0.4783], ["O", 0.1359, 0.8428, 0.449], ["Al", 0.701, 0.7471, 0.6679], ["Nb", 0.6031, 0.3665, 0.3455], ["Nb", 0.3613, 0.5051, 0.4498], ["O", 0.3032, 0.4169, 0.8091], ["Al", 0.3306, 0.2861, 0.8378], ["Al", 0.4491, 0.564, 0.7828], ["O", 0.7021, 0.5652, 0.673], ["O", 0.9231, 0.3746, 0.4533], ["O", 0.2985, 0.1282, 0.305], ["O", 0.9551, 0.9539, 0.454], ["Nb", 0.0607, 0.1359, 0.4375], ["O", 0.4156, 0.6138, 0.5963], ["O", 0.9123, 0.4697, 0.7072], ["O", 0.2334, 0.3007, 0.411], ["O", 0.341, 0.8273, 0.5942], ["O", 0.0183, 0.4013, 0.3473], ["O", 0.1624, 0.0634, 0.3897], ["O", 0.2718, 0.6533, 0.3458], ["O", 0.459, 0.2929, 0.6582], ["O", 0.9091, 0.5948, 0.4608], ["O", 0.6636, 0.8962, 0.658], ["O", 0.7783, 0.4326, 0.5462], ["O", 0.1663, 0.287, 0.5988], ["O", 0.4565, 0.587, 0.3956], ["Nb", 0.5194, 0.9056, 0.6365], ["O", 0.9433, 0.5362, 0.6209], ["Al", 0.3628, 0.8192, 0.3407], ["H", 0.6215, 0.3804, 0.2018], ["H", 0.3181, 0.0571, 0.3135], ["H", 0.6198, 0.7415, 0.2782], ["H", 0.5154, 0.2967, 0.2379], ["H", 0.5193, 0.9956, 0.8152], ["H", 0.2454, 0.3348, 0.9048], ["H", 0.5261, 0.7997, 0.9192], ["H", 0.6594, 0.0506, 0.7853]]}, "structure_after_r2scan": {"lattice_angstrom": [[11.424, 0.0, 0.0], [-5.712, 9.894, 0.0], [0.0, 0.0, 27.899]], "sites_fractional": [["W", 0.1938, 0.7417, 0.0584], ["Se", 0.8605, 0.4083, 0.9983], ["Se", 0.8604, 0.408, 0.118], ["W", 0.36, 0.0751, 0.0584], ["Se", 0.0273, 0.7419, 0.9985], ["Se", 0.0271, 0.7415, 0.1182], ["W", 0.1936, 0.2413, 0.0583], ["Se", 0.8606, 0.9084, 0.9985], ["Se", 0.8603, 0.9085, 0.1182], ["W", 0.36, 0.5748, 0.0584], ["Se", 0.0268, 0.2411, 0.9983], ["Se", 0.0271, 0.2416, 0.1181], ["W", 0.5272, 0.9088, 0.0583], ["Se", 0.1937, 0.5751, 0.9985], ["Se", 0.1935, 0.5747, 0.1182], ["W", 0.5269, 0.4082, 0.0583], ["Se", 0.1935, 0.0745, 0.9985], ["Se", 0.1937, 0.0753, 0.1184], ["W", 0.694, 0.7418, 0.0584], ["Se", 0.3605, 0.4087, 0.9986], ["Se", 0.3601, 0.4081, 0.1182], ["W", 0.8601, 0.0749, 0.0583], ["Se", 0.527, 0.7416, 0.9987], ["Se", 0.5269, 0.7417, 0.1181], ["W", 0.6937, 0.2416, 0.0581], ["Se", 0.3603, 0.9088, 0.9986], ["Se", 0.3604, 0.9085, 0.1182], ["W", 0.8607, 0.5749, 0.0583], ["Se", 0.5267, 0.2414, 0.9982], ["Se", 0.5272, 0.2418, 0.118], ["W", 0.0272, 0.9084, 0.0585], ["Se", 0.6939, 0.5751, 0.9985], ["Se", 0.6938, 0.5747, 0.118], ["W", 0.027, 0.4081, 0.0582], ["Se", 0.6937, 0.0749, 0.9983], ["Se", 0.6937, 0.0753, 0.1182], ["O", 0.5265, 0.9066, 0.337], ["Al", 0.8404, 0.8059, 0.5562], ["Nb", 0.2975, 0.0436, 0.5385], ["O", 0.1674, 0.8488, 0.5411], ["O", 0.6117, 0.5497, 0.534], ["Al", 0.5129, 0.4456, 0.6874], ["Nb", 0.2726, 0.2188, 0.3473], ["O", 0.4642, 0.6398, 0.4892], ["O", 0.7691, 0.4029, 0.3817], ["Al", 0.119, 0.5268, 0.3755], ["Nb", 0.3301, 0.5692, 0.6724], ["Nb", 0.0402, 0.9143, 0.6469], ["O", 0.959, 0.345, 0.5469], ["O", 0.7043, 0.734, 0.5977], ["Nb", 0.6497, 0.4401, 0.7985], ["O", 0.1915, 0.5045, 0.4328], ["O", 0.1931, 0.0528, 0.7005], ["Al", 0.4708, 0.2486, 0.4521], ["Nb", 0.8062, 0.8033, 0.787], ["Al", 0.8358, 0.3422, 0.5914], ["Al", 0.7702, 0.4551, 0.6793], ["O", 0.5196, 0.0436, 0.6554], ["O", 0.5232, 0.8705, 0.8826], ["O", 0.7709, 0.6231, 0.8081], ["O", 0.4368, 0.3793, 0.4672], ["O", 0.5534, 0.6819, 0.8163], ["Nb", 0.5494, 0.6814, 0.5517], ["O", 0.0331, 0.629, 0.3802], ["O", 0.7741, 0.9133, 0.8269], ["O", 0.0966, 0.1967, 0.7543], ["O", 0.9278, 0.2862, 0.6359], ["O", 0.6834, 0.5455, 0.349], ["O", 0.706, 0.1563, 0.5783], ["O", 0.9359, 0.7778, 0.3682], ["O", 0.27, 0.1319, 0.8], ["Al", 0.986, 0.1792, 0.6183], ["O", 0.7083, 0.3261, 0.6363], ["O", 0.5407, 0.4289, 0.229], ["O", 0.7623, 0.1646, 0.7541], ["O", 0.7408, 0.647, 0.4399], ["O", 0.3235, 0.3775, 0.681], ["O", 0.3314, 0.559, 0.7452], ["O", 0.5676, 0.9431, 0.7882], ["Al", 0.598, 0.8439, 0.8348], ["Nb", 0.8371, 0.3366, 0.7653], ["O", 0.7266, 0.113, 0.4831], ["O", 0.6126, 0.2597, 0.2958], ["Nb", 0.0624, 0.4292, 0.4947], ["O", 0.7076, 0.8801, 0.407], ["O", 0.7612, 0.3668, 0.821], ["O", 0.99, 0.9149, 0.5847], ["Nb", 0.1194, 0.8536, 0.386], ["O", 0.231, 0.4215, 0.5126], ["Al", 0.7495, 0.2492, 0.444], ["Nb", 0.6973, 0.0025, 0.3645], ["O", 0.8248, 0.0886, 0.3166], ["O", 0.4402, 0.3781, 0.3265], ["Al", 0.1646, 0.256, 0.5352], ["Nb", 0.8462, 0.593, 0.3947], ["O", 0.9476, 0.1315, 0.3951], ["Nb", 0.1589, 0.3749, 0.7628], ["O", 0.2381, 0.0773, 0.6079], ["O", 0.5454, 0.6711, 0.2974], ["O", 0.0342, 0.0932, 0.6589], ["Al", 0.5337, 0.5581, 0.3394], ["O", 0.9883, 0.9099, 0.7716], ["Al", 0.0239, 0.4511, 0.6595], ["O", 0.1306, 0.2185, 0.3179], ["O", 0.6489, 0.3266, 0.4644], ["O", 0.1867, 0.5656, 0.6296], ["Al", 0.0399, 0.7186, 0.4977], ["O", 0.5143, 0.6046, 0.6751], ["Nb", 0.1475, 0.6943, 0.5928], ["Nb", 0.7341, 0.5102, 0.5041], ["O", 0.2099, 0.1384, 0.5175], ["O", 0.5237, 0.4636, 0.7526], ["O", 0.7135, 0.7733, 0.7326], ["O", 0.2638, 0.877, 0.3467], ["Nb", 0.2457, 0.1979, 0.6534], ["O", 0.5088, 0.3645, 0.8404], ["O", 0.6847, 0.1402, 0.3941], ["O", 0.6885, 0.3732, 0.7375], ["Al", 0.9829, 0.2213, 0.3375], ["O", 0.0192, 0.3911, 0.7896], ["O", 0.8891, 0.6971, 0.5286], ["Nb", 0.7306, 0.0423, 0.5414], ["Al", 0.1383, 0.0644, 0.7612], ["O", 0.5711, 0.8733, 0.5646], ["O", 0.7405, 0.8345, 0.5119], ["O", 0.4588, 0.1356, 0.5723], ["O", 0.1352, 0.4262, 0.6985], ["O", 0.0985, 0.6078, 0.5223], ["O", 0.2485, 0.2307, 0.8931], ["Al", 0.5399, 0.1941, 0.6288], ["Al", 0.7746, 0.8159, 0.4495], ["O", 0.1119, 0.7925, 0.6385], ["O", 0.878, 0.8028, 0.6697], ["O", 0.3894, 0.7518, 0.6812], ["O", 0.8904, 0.0737, 0.5707], ["O", 0.4546, 0.2215, 0.3895], ["O", 0.0367, 0.2071, 0.4889], ["O", 0.3866, 0.0894, 0.4797], ["O", 0.1345, 0.8214, 0.4485], ["Al", 0.6942, 0.7297, 0.6663], ["Nb", 0.5996, 0.3377, 0.346], ["Nb", 0.3599, 0.4868, 0.4486], ["O", 0.3007, 0.3986, 0.8096], ["Al", 0.3255, 0.266, 0.8384], ["Al", 0.4461, 0.5449, 0.7838], ["O", 0.6902, 0.5483, 0.6719], ["O", 0.9246, 0.3579, 0.4505], ["O", 0.2979, 0.1042, 0.3058], ["O", 0.9521, 0.9328, 0.4537], ["Nb", 0.0589, 0.1145, 0.4368], ["O", 0.4183, 0.6085, 0.5963], ["O", 0.9178, 0.4608, 0.7061], ["O", 0.2321, 0.2781, 0.4111], ["O", 0.3316, 0.8024, 0.5958], ["O", 0.015, 0.3793, 0.347], ["O", 0.1584, 0.04, 0.3894], ["O", 0.2667, 0.6313, 0.345], ["O", 0.4555, 0.2742, 0.6584], ["O", 0.903, 0.5752, 0.4605], ["O", 0.6525, 0.8745, 0.6565], ["O", 0.7706, 0.4196, 0.5475], ["O", 0.1621, 0.267, 0.5982], ["O", 0.4534, 0.5598, 0.3933], ["Nb", 0.5083, 0.8859, 0.6353], ["O", 0.9613, 0.5249, 0.6144], ["Al", 0.3579, 0.7963, 0.3392], ["H", 0.6052, 0.4409, 0.2043], ["H", 0.3087, 0.0271, 0.3139], ["H", 0.5604, 0.6535, 0.2649], ["H", 0.5063, 0.3356, 0.2388], ["H", 0.4959, 0.9629, 0.7937], ["H", 0.2865, 0.298, 0.9179], ["H", 0.4904, 0.8107, 0.9096], ["H", 0.6456, 0.0256, 0.7726]]}, "definitions": "The barrier for holes is the channel's valence edge less the insulator's, and that for electrons is the insulator's conduction edge less the channel's. By our own rule, the glass's valence edge passes over one filled level for every 20 anions, which in oxides usually puts it 0.2 to 0.7 eV under the highest, and with nitrogen can put it further. Its conduction edge passes over up to as many empty levels that are spread over fewer than ten atoms.", "run_times": ["r²SCAN and HSE06 on the channel in our DFT code, 2 runs (3 to 12 atoms): 24 to 45 s each on 16 vCPUs (AMD EPYC, Intel Xeon).", "melt, quench and vibrations of the glass with PET-MAD, 6 runs (108 atoms): 1,263 to 2,820 s each on 4 vCPUs (AMD EPYC, Intel Xeon).", "r²SCAN relaxation of the glass in our DFT code, 6 runs (108 atoms): 169 to 514 s each on 16 vCPUs (AMD EPYC, Intel Xeon).", "levels of the glass in our DFT code, once with HSE06 and twice with dielectric-dependent PBE0, 6 runs (108 atoms): 266 to 486 s each on 16 vCPUs (AMD EPYC, Intel Xeon).", "melt and quench of the film with PET-MAD, 16 runs (138 atoms): 1,612 to 2,773 s each on 4 vCPUs (AMD EPYC).", "relaxation of the sheet on the film with PET-MAD and D3, 16 runs (174 atoms): 408 to 718 s each on 4 vCPUs (AMD EPYC).", "r²SCAN+rVV10 relaxation of the stack in our DFT code, 16 runs (174 atoms): 78 to 182 s each on 16 vCPUs (AMD EPYC)."]}